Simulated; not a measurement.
{"material": "amorphous Ho₀.₈Sn₀.₂O₁.₆ on 4H-SiC", "family": "amorphous insulators on GaN and silicon carbide", "design": {"channel": "4H-SiC", "host": "Ho", "guest": "Sn", "share": 0.2, "nitrogen": 0}, "what": "one cell of amorphous Ho₀.₈Sn₀.₂O₁.₆", "formula": "Ho32Sn8O64", "method": "Quenched from the melt with the learned potential PET-MAD, which also gave the vibrations, and relaxed with its cell in r²SCAN (our DFT code). The gap with vibrations is from one snapshot, so its difference from the gap at rest is noisy. A gap is at Γ. It passes over one filled level for every 20 anions, and up to as many empty ones that are spread over fewer than ten atoms. The optical permittivity is from r²SCAN in VASP.", "check_against_measurements": {"summary": "Barriers for holes were compared with 18 photoemission values from three groups, mostly of simple oxides on GaN. A change of insulator within one group's values was 0.63 eV off, against 1.03 eV for predicting no change, but among the metal oxides alone it was hardly better than predicting no change. Barriers for electrons failed the same check (1.6 eV off, no better than no change), and oxynitrides, the interface's own dipole and the other properties are unchecked.", "properties": {"barrier for holes": {"bar": "missed, with an error in a change of 0.63 eV, where 0.5 was allowed and predicting no change gives 1.03", "least_change_taken_as_resolved": "0.65 eV"}}, "failed": {"barrier for electrons": "an error in a change of 1.63 eV, against a bar of 0.50 and 1.60 for predicting no change"}}, "known_limit": "Against 12 measured cases on GaN and SiC, ten of this method's conduction edges were within about 0.8 eV, as often high as low. MgO's was about 3 eV too low, and that of an oxide of Al and Ti 1.5 eV too high. So a change in the barrier for electrons between insulators was no better than predicting none. Where our DFT code holds a lanthanide's 4f shell in the core, it uses pslibrary's PAW files with an added f projector. That projector was set by agreement with VASP, so a repeat in VASP isn't wholly independent.", "caveats": ["The learned potential treated Ho as Y. DFT has Ho with its 4f shell in the core, so the edges leave out any 4f levels.", "By our own rule, a cell is partly crystallised if its cations' strongest Bragg peak is over half a perfect crystal's. Glassy ones have 0.15 to 0.4 of it, and some lie between.", "The hybrid's gaps of these glasses can miss those of real films by about 2 eV either way. Silica's is 9.9 eV against a measured 8.9 (Afanas'ev and Stesmans, 2000), and MgO's barriers on GaN are 2.3 eV for holes and 0.1 for electrons, against a measured 1.2 and 2.8 (Supardan and colleagues, 2019)."], "quench_ps": 13.8, "partly_crystallised": false, "density_g_cm3": 8.452, "optical_permittivity_zz": 3.966, "gap_ev": {"r2scan": 3.359, "hse06": 4.368, "dielectric_dependent_pbe0": 5.128, "dielectric_dependent_pbe0_with_vibrations": 5.044}, "cations": {"Ho": {"anions_around": 6.781, "median_bond_angstrom": 2.301}, "Sn": {"anions_around": 5.5, "median_bond_angstrom": 2.057}}, "largest_force_left_ev_angstrom": 0.039, "structure_from_learned_potential": {"lattice_angstrom": [[11.362, 0.0, 0.0], [0.0, 11.362, 0.0], [0.0, 0.0, 11.362]], "sites_fractional": [["O", 0.278, 0.9651, 0.7973], ["Ho", 0.6871, 0.9162, 0.6166], ["Ho", 0.4627, 0.1096, 0.4047], ["O", 0.6619, 0.0486, 0.7971], ["Ho", 0.5, 0.8859, 0.1454], ["O", 0.088, 0.7029, 0.4645], ["O", 0.9805, 0.4487, 0.2551], ["Ho", 0.5862, 0.461, 0.0428], ["O", 0.1449, 0.6424, 0.2358], ["O", 0.5474, 0.4493, 0.8347], ["Ho", 0.1238, 0.3405, 0.324], ["O", 0.8023, 0.273, 0.2277], ["O", 0.8209, 0.1226, 0.9993], ["O", 0.5092, 0.8869, 0.7039], ["Sn", 0.1159, 0.2556, 0.8496], ["Ho", 0.3424, 0.4923, 0.8434], ["O", 0.7404, 0.8033, 0.7821], ["O", 0.8563, 0.0293, 0.2468], ["Ho", 0.5202, 0.6729, 0.337], ["O", 0.7394, 0.511, 0.1603], ["O", 0.4001, 0.8662, 0.9752], ["Ho", 0.3947, 0.248, 0.0922], ["O", 0.3228, 0.956, 0.4137], ["Sn", 0.9095, 0.7787, 0.7263], ["O", 0.5389, 0.2908, 0.4856], ["O", 0.2752, 0.3957, 0.2267], ["O", 0.0797, 0.9873, 0.4885], ["O", 0.649, 0.8787, 0.0157], ["O", 0.9029, 0.8643, 0.0469], ["O", 0.0086, 0.2435, 0.4755], ["Ho", 0.9338, 0.8892, 0.3838], ["Ho", 0.0348, 0.5398, 0.8552], ["Ho", 0.7067, 0.2352, 0.8624], ["O", 0.0528, 0.3729, 0.9678], ["O", 0.0904, 0.9072, 0.2523], ["O", 0.4885, 0.5192, 0.221], ["O", 0.5722, 0.2475, 0.7153], ["Ho", 0.7285, 0.4287, 0.3308], ["O", 0.4042, 0.127, 0.9391], ["Ho", 0.5356, 0.4263, 0.633], ["Sn", 0.6781, 0.2091, 0.5755], ["O", 0.4027, 0.6752, 0.8055], ["O", 0.3465, 0.6523, 0.4503], ["O", 0.0413, 0.7427, 0.8294], ["O", 0.7312, 0.4384, 0.6476], ["Ho", 0.2403, 0.2799, 0.6037], ["Ho", 0.9961, 0.0303, 0.0971], ["O", 0.9144, 0.9552, 0.7443], ["Sn", 0.8899, 0.1709, 0.3532], ["Ho", 0.2352, 0.7863, 0.3467], ["Ho", 0.4233, 0.3935, 0.3583], ["O", 0.2041, 0.6174, 0.9743], ["Ho", 0.9144, 0.3869, 0.5867], ["Ho", 0.7698, 0.7154, 0.1062], ["O", 0.7807, 0.4119, 0.9163], ["Ho", 0.1908, 0.0633, 0.3176], ["O", 0.3748, 0.748, 0.2218], ["O", 0.9361, 0.5993, 0.0229], ["Ho", 0.9638, 0.091, 0.6207], ["Sn", 0.2106, 0.5984, 0.5634], ["O", 0.2767, 0.2325, 0.405], ["O", 0.8533, 0.7945, 0.5565], ["O", 0.3909, 0.4351, 0.0182], ["O", 0.6012, 0.6246, 0.6897], ["Ho", 0.8985, 0.4164, 0.0815], ["Ho", 0.3041, 0.5662, 0.139], ["O", 0.8229, 0.2162, 0.6825], ["O", 0.2733, 0.3161, 0.7983], ["Ho", 0.4658, 0.0774, 0.7597], ["O", 0.8367, 0.0434, 0.48], ["O", 0.3476, 0.4578, 0.5924], ["Ho", 0.6862, 0.1374, 0.155], ["Ho", 0.7336, 0.633, 0.5481], ["Sn", 0.2763, 0.0094, 0.976], ["Ho", 0.4487, 0.7304, 0.6176], ["Ho", 0.2374, 0.7721, 0.8412], ["Ho", 0.7897, 0.9546, 0.9074], ["O", 0.1519, 0.8888, 0.0074], ["O", 0.5984, 0.2622, 0.0301], ["O", 0.0356, 0.3671, 0.7305], ["O", 0.63, 0.7621, 0.2216], ["Ho", 0.2354, 0.975, 0.6087], ["O", 0.8621, 0.5287, 0.4447], ["O", 0.3574, 0.1243, 0.6044], ["Ho", 0.0564, 0.7419, 0.0831], ["O", 0.6034, 0.7735, 0.4992], ["O", 0.1264, 0.1254, 0.9675], ["O", 0.5968, 0.5237, 0.4447], ["O", 0.2978, 0.0719, 0.1517], ["Ho", 0.5532, 0.7842, 0.8719], ["O", 0.9071, 0.7237, 0.2684], ["O", 0.5002, 0.2581, 0.2545], ["O", 0.8698, 0.5976, 0.7304], ["O", 0.1846, 0.5716, 0.7344], ["Sn", 0.0025, 0.5966, 0.3479], ["O", 0.1157, 0.4689, 0.4783], ["O", 0.1287, 0.1456, 0.6993], ["Sn", 0.71, 0.5361, 0.808], ["O", 0.6572, 0.6311, 0.9535], ["O", 0.5585, 0.0306, 0.251], ["O", 0.5962, 0.0615, 0.5362], ["O", 0.7827, 0.2843, 0.4543], ["O", 0.0445, 0.1751, 0.2464], ["O", 0.2549, 0.7773, 0.6284]]}, "structure_after_r2scan": {"lattice_angstrom": [[11.308, -0.012, 0.172], [-0.012, 11.451, -0.073], [0.172, -0.073, 11.007]], "sites_fractional": [["O", 0.2867, 0.9607, 0.793], ["Ho", 0.689, 0.908, 0.6123], ["Ho", 0.4511, 0.1206, 0.4205], ["O", 0.6842, 0.0502, 0.7648], ["Ho", 0.4767, 0.9122, 0.1501], ["O", 0.0878, 0.6691, 0.482], ["O", 0.9987, 0.4484, 0.2495], ["Ho", 0.578, 0.4524, 0.0611], ["O", 0.138, 0.6669, 0.2437], ["O", 0.542, 0.448, 0.8425], ["Ho", 0.1284, 0.3344, 0.323], ["O", 0.8067, 0.2662, 0.2131], ["O", 0.8389, 0.1198, 0.9811], ["O", 0.5157, 0.8798, 0.7139], ["Sn", 0.1143, 0.2592, 0.8552], ["Ho", 0.3443, 0.4889, 0.8611], ["O", 0.7405, 0.8007, 0.7842], ["O", 0.8506, 0.0285, 0.2448], ["Ho", 0.5235, 0.6915, 0.329], ["O", 0.7353, 0.5116, 0.1762], ["O", 0.3898, 0.8602, 0.9836], ["Ho", 0.4263, 0.2242, 0.1005], ["O", 0.3196, 0.9643, 0.4177], ["Sn", 0.912, 0.7698, 0.7213], ["O", 0.5557, 0.2865, 0.4746], ["O", 0.2641, 0.4488, 0.2732], ["O", 0.0746, 0.9724, 0.4849], ["O", 0.6275, 0.9425, 0.0109], ["O", 0.8909, 0.8592, 0.0453], ["O", 0.0138, 0.228, 0.47], ["Ho", 0.923, 0.8931, 0.3758], ["Ho", 0.035, 0.5389, 0.8578], ["Ho", 0.7222, 0.2365, 0.8556], ["O", 0.0526, 0.3764, 0.9772], ["O", 0.0763, 0.911, 0.2428], ["O", 0.479, 0.554, 0.2089], ["O", 0.5817, 0.2423, 0.7138], ["Ho", 0.6965, 0.3961, 0.3321], ["O", 0.4079, 0.1229, 0.9334], ["Ho", 0.542, 0.4136, 0.6357], ["Sn", 0.6906, 0.1843, 0.5733], ["O", 0.4041, 0.6741, 0.8121], ["O", 0.3491, 0.6385, 0.4509], ["O", 0.0419, 0.7348, 0.8277], ["O", 0.7328, 0.4384, 0.6473], ["Ho", 0.2334, 0.2822, 0.6026], ["Ho", 0.9984, 0.0256, 0.0845], ["O", 0.9289, 0.9433, 0.7419], ["Sn", 0.8944, 0.1727, 0.3421], ["Ho", 0.2309, 0.785, 0.3827], ["Ho", 0.4222, 0.4263, 0.3659], ["O", 0.2015, 0.621, 0.9777], ["Ho", 0.9173, 0.3813, 0.5848], ["Ho", 0.7712, 0.7016, 0.1137], ["O", 0.7768, 0.4137, 0.9214], ["Ho", 0.1868, 0.0542, 0.3115], ["O", 0.368, 0.7702, 0.2433], ["O", 0.9344, 0.5992, 0.0304], ["Ho", 0.9641, 0.0843, 0.6211], ["Sn", 0.2153, 0.5683, 0.5602], ["O", 0.2869, 0.2286, 0.3854], ["O", 0.8521, 0.7872, 0.5492], ["O", 0.3812, 0.4188, 0.0371], ["O", 0.6016, 0.6201, 0.691], ["Ho", 0.8935, 0.4159, 0.0892], ["Ho", 0.299, 0.5844, 0.1495], ["O", 0.8354, 0.2205, 0.6787], ["O", 0.2697, 0.3238, 0.7955], ["Ho", 0.4774, 0.0725, 0.752], ["O", 0.8221, 0.0425, 0.4886], ["O", 0.3562, 0.4411, 0.5784], ["Ho", 0.6987, 0.1157, 0.1343], ["Ho", 0.7321, 0.6241, 0.5412], ["Sn", 0.2744, 0.0091, 0.9697], ["Ho", 0.4503, 0.7252, 0.6223], ["Ho", 0.2352, 0.7688, 0.8348], ["Ho", 0.7888, 0.9523, 0.8992], ["O", 0.1406, 0.8941, 0.9953], ["O", 0.6077, 0.2439, 0.0212], ["O", 0.0334, 0.3686, 0.737], ["O", 0.6219, 0.7908, 0.2039], ["Ho", 0.2331, 0.9814, 0.611], ["O", 0.8648, 0.5175, 0.4443], ["O", 0.3575, 0.1307, 0.6064], ["Ho", 0.0528, 0.7481, 0.0836], ["O", 0.604, 0.77, 0.4974], ["O", 0.1314, 0.1277, 0.9683], ["O", 0.5887, 0.5271, 0.4407], ["O", 0.3035, 0.0569, 0.1489], ["Ho", 0.5484, 0.7858, 0.8842], ["O", 0.897, 0.7238, 0.2751], ["O", 0.5378, 0.3359, 0.2325], ["O", 0.8707, 0.5941, 0.7342], ["O", 0.1972, 0.5724, 0.7376], ["Sn", 0.9952, 0.596, 0.344], ["O", 0.122, 0.4286, 0.5024], ["O", 0.1258, 0.1448, 0.7], ["Sn", 0.7061, 0.5368, 0.8135], ["O", 0.6525, 0.6349, 0.9634], ["O", 0.5277, 0.0852, 0.2289], ["O", 0.5837, 0.0506, 0.5383], ["O", 0.7897, 0.2767, 0.4521], ["O", 0.0492, 0.1696, 0.2338], ["O", 0.2612, 0.7892, 0.616]]}, "run_times": ["r²SCAN and HSE06 on the channel's crystal in our DFT code (8 atoms): 8 s on 16 vCPUs (Intel Xeon).", "melt, quench and vibrations of the glass with PET-MAD, 6 runs (104 atoms): 1,401 to 1,928 s each on 4 vCPUs (AMD EPYC).", "r²SCAN relaxation of the glass in our DFT code, 6 runs (104 atoms): 164 to 677 s each on 16 vCPUs (AMD EPYC, Intel Xeon).", "levels of the glass in our DFT code, once with HSE06 and twice with dielectric-dependent PBE0, 6 runs (104 atoms): 376 to 603 s each on 16 vCPUs (Intel Xeon).", "melt and quench of the insulator on the channel with PET-MAD, 10 runs (271 atoms): 917 to 2,056 s each on 16 vCPUs (AMD EPYC).", "r²SCAN relaxation of the stack in our DFT code, 10 runs (367 atoms): 261 to 709 s each on 16 vCPUs (AMD EPYC, Intel Xeon)."]}